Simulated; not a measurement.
{"film": "MoSi2", "face": "tetragonal MoSi₂(112)", "precursor": "Mo(PF3)6", "co_reactants": ["Si3H8"], "about": "A calculated cycle of thermal atomic layer deposition (ALD), in growth on one face of the film itself, so it says nothing of nucleation on another material. Its values are calculated, and use a measurement only where they say so. The precursor and the process may never have been tried, and volatility wasn't calculated. * marks an adsorbed species, (g) a gas and (s) a solid. Formulas show which atoms are joined, and no multiple bonds.", "caveat": "In rev-vdW-DF2's tests of this slab with Cl, CO and an adatom, a finer k-mesh than the energies' moved an energy of adsorption by up to 0.02 eV (1.8%), a wider cell (where the site was the same) by 0.03 eV (2.3%), and more held layers by 0.09 eV (7.4%), where the percentages are of those energies' mean size. Its outer atoms shift off their symmetric places, in patterns that lie within 0.02 eV a cell of one another. The film is taken to be this form of the crystal, though it may grow in another, or be amorphous.", "series": ["Thermal ALD on tetragonal MoSi₂(112) with Si3H8, in which the metal's precursor changes", "Thermal ALD on tetragonal MoSi₂(112) from Mo(PF3)6, in which the co-reactant changes", "Thermal ALD from Mo(PF3)6 and Si3H8, in which the film or its face changes"], "conditions": "Mo(PF3)6 at 10 Pa for 2 s, then Si3H8 at 100 Pa for 10 s, each followed by 5 s in vacuum.", "method": {"slab": "The slab was cut from the crystal at rev-vdW-DF2's lattice (a = 3.215, c = 7.867 Å), and is 8.3 Å thick, with its lowest 57% of atoms held and Si outermost. In rev-vdW-DF2 it had the lowest surface energy of 19 endings of 9 low-index faces that aren't polar, each in its smallest cell, at chemical potentials midway between those of the film's equilibria with its two neighbouring solids.", "dft": "Plane-wave PAW DFT in our DFT code. Each adsorbed fragment and each step was calculated alone on a slab about 11 to 14 Å wide. Learned potentials proposed poses and paths, and rev-vdW-DF2 gave the structures and the adsorbates' harmonic vibrations. r²SCAN+rVV10, optB88-vdW and RPBE are single points on those. optB88-vdW is close kin to rev-vdW-DF2, so their agreement shows little. RPBE has no dispersion, and can leave a molecule unbound on those structures, which acts as a false barrier to its landing, so its kinetics means little for bulky precursors.", "network": "The steps were listed by rule: the loss of each ligand, the scissions of small fragments, chosen transfers of H and of ligands, and the ways to volatile products. A step outside that list may be faster. A metal complex or silane that any of our cycles doses is taken only in the pose in which it lands, even where a step makes it on the face. Some have a form that is lower by 0.2 to about 2 eV, so such a step can be far too slow.", "rates": "Harmonic transition-state theory, on the adsorbates' own modes less a saddle's lowest, with those under 50 cm⁻¹ raised to that, and ideal gases with their full entropy. There's no tunnelling, and equivalent paths count once. Diffusion and a molecule's landing in its adsorbed state are assumed to have no barrier. An atom joins or leaves a solid, with no barrier, as a bare adatom. On a flat face a lone one usually lies well above the solid, so the last ligand may leave more easily at a real step or island. A metal atom can also do so with one of the face's O, as at a kink, and in a further run with one halogen. Either can give etching, which may or may not be real. Where DFT's layers of a compound film's own elements, or of Al or Zn, gather into islands, atoms also pass straight between those and the solids, which can speed etching as well as growth, though a step's values are a lone adatom's. Other atoms first have to leave theirs.", "simulation": "Our own mean-field rate equations, with 15 sites a nm² and nothing fitted to measurements, ran from the clean face for up to 100 cycles. Residues can go on building up for thousands, so even a growth that isn't marked as still changing may later fall, or stop. By-products never return, one with a metal, Si or B but no C or H leaves no faster than its vapour pressure in that functional allows (where it isn't also a reactant, and the calculated solids and 100 Pa of O2 can make it up; RPBE's is often many powers of ten above the others', and can give false etching), and the face keeps its structure. In a cycle, residues stay on top and block the face, and a solid that their chemical potentials favour is only noted. The precursor was also run by itself, on the steps that all its cycles on this face share, and once more with its metal's carbides, nitrides, oxides and phosphides free to grow and one atomic layer of the film within reach. Any carbon of its own can also become graphite, with no barrier, in a third such run, and in no other. In those three its own O, and its N except on a nitride, are crowded as its other fragments are. No other solid has a surface of its own, so the model can miss the growth of an oxide that ends a real window. The cycles ended sooner only where they repeated exactly, or were very slow to integrate. Any others are marked as still changing if their deposit varied by over 5% plus 0.005 atoms a nm² in the last 30, unless they swing. A swing's mean can depend on the time steps. The metal and each calculated compound of the film's two elements can grow, with no barrier to nucleation or to mixing, though a bare metal atom reaches a compound only through its pure solid, and one atomic layer of the earlier film can react in each cycle, or in the whole of a reactant's run by itself. Many windows rest on that depth. Si or B that nothing takes up stays adsorbed, so its dose limits itself by assumption. Bare foreign adatoms that are under 1e-20 a site name no solid, unless the face also holds islands of them, or bare carbon chains.", "crowding": "A fragment's binding weakens as in DFT's layers of it, or of one with the same two or more atoms other than H, and steeply beyond the densest, which a small cell can make too sharp for a large ligand. Any other, and NH3, is raised by the layer's spreading pressure times its van der Waals footprint, and if it's volatile by at most its binding. Any attraction in DFT's layers is left out, unless single atoms gather into islands. A gas with a calculated vapour pressure counts as volatile above 1e-4 Pa, a sharp switch that can itself start or stop the growth. Only this cycle's own layers lend their curves, so another cycle on this face may crowd the same fragment differently. A molecule that may lie on top of the layer takes almost no room, so one that evaporates slowly can pile up past a layer. A metal complex's saddle is raised as its reactants are, and any other by the mean of its two sides. There are no hydrogen bonds between unlike species, so NH3 and H2O are hindered too much. In 5678 of our rev-vdW-DF2 calculations of a fragment or a saddle in a layer of another, made after this rule was chosen, the mean rise was 0.52 eV, and 0.80 eV by this rule, whose mean error was 0.50 eV (77% of the rises' mean size). 40% of those layers were of O, CO, Cl or F, and 75% on pure metals. A full layer can jam, since a step's products need their whole size in it, which can give a false lack of growth. Growth can be very sensitive to those sizes: making one residue 7% smaller cut one cycle's a hundredfold, and giving fragments that differ only in H their own sizes, in place of one, moved some onsets by over 200 K, in several functionals alike. The model also assumes that H crowds only H, that bare metal atoms crowd only each other, that a co-reactant's own O, N, halogen, Si, B, Al or Zn species crowd only each other (but for O beside a halide or oxide precursor), and that all the rest crowd each other. In DFT's layers those groups do crowd each other. The assumption stands in for a real layer's defects and for reactions on top of it, so the groups' amounts can add up to more than a real face holds. One further run has a single group."}, "checks_against_measurements": ["This model missed our pass mark against published processes (70% of each outcome right, and temperatures within 50 K, better than guessing their median and 75% in order). So did an earlier version, whose cases guided its changes. It ran at its own doses, on flat faces, and is fitted to no case, but wasn't built blind to any. Growth counted, self-limited or not, at any temperature that the paper tried, unless one foreign solid stayed favoured. The figures are rev-vdW-DF2's. Its new cases are too few for a pass. Of 6 processes that grew the metal, it grew it in 3, but all of those are just old cases with one more dose. In 6 that grew an oxide or a nitride, it grew no metal, but nothing else either. For 7 precursors, its temperatures of decomposition were a mean 219 K from the published ones (42% of the absolute temperature; +162 K with its sign), or 120 K (23%; +40 K) if their carbon can become graphite, against 85 K for guessing their median. Many of the published ones are only upper bounds, and one is disputed. On the old cases, which are no test of the changes, it grew the metal in 19 of the 24 that did (RPBE in 4, and rev-vdW-DF2 in 2 if every adsorbate crowds every other), and wrongly in 3 of the 11 that didn't. It was off by 78 K (16%; +58 K) in 18 lowest reported temperatures of growth, against 47 K for guessing, and by 267 K (50%; +255 K) in 8 of decomposition, or 126 K (24%; +37 K) with graphite, against 86 K. Temperatures outside 50 to 650 °C count as those ends, and without graphite 9 of the 15 precursors didn't decompose below 650 °C. Most of the processes that grew the metal burn the ligands of Ru, Rh or Ir, and none confirms the model's growth from a chloride, or of a silicide or an aluminide.", "Against the tabulated enthalpies of 26 whole reactions of 12 precursors (halides, carbonyls and RuO₄), for each molecule of precursor, the mean absolute error was 1.57 eV (47% of the mean size) in rev-vdW-DF2, 1.59 (47%) in r²SCAN+rVV10, 1.94 (57%) in optB88-vdW and 1.76 (52%) in RPBE. Every one was too far uphill in every method, so the methods' spread doesn't show this error. VASP repeated three of them in all but RPBE, and was a further 0.05 to 0.36 eV uphill (2% to 13% of the error). In rev-vdW-DF2, 93 differences between them of over 0.3 eV (5.1 on average) were 15% off, and 95% had the right sign. So rev-vdW-DF2 missed our pass mark (0.5 eV and 15%). For 3 that burn two precursors' ligands, the mean absolute error was 5.53 eV (8.9% of the mean size) in rev-vdW-DF2, 4.46 (7.1%) in r²SCAN+rVV10, 5.67 (9.1%) in optB88-vdW and 4.88 (7.8%) in RPBE. So rev-vdW-DF2 missed our pass mark (the same).", "Against 15 barriers of small molecules on Ru, Rh, Ir and NiAl, derived from measurements (three are those of functionals that match molecular beams, one of them RPBE), the mean absolute error was 0.41 eV (46% of the mean size) in rev-vdW-DF2, 0.50 (55%) in r²SCAN+rVV10, 0.35 (39%) in optB88-vdW and 0.16 (18%) in RPBE. On average rev-vdW-DF2 put the 7 from the gas 0.56 eV (77%) too low, the 5 splittings on the surface 0.29 eV (31%) too low and the 3 recombinations 0.28 eV (22%) too high. In rev-vdW-DF2, 29 differences between them of over 0.2 eV (0.87 on average) were 58% off, and 86% had the right sign. So rev-vdW-DF2 missed our pass mark (0.2 eV and 25%, with differences under 50% off and 85% right in sign). RPBE met it. Trends between faces are barely tested. No measured case had a halogen, a precursor or a large ligand, or was on Mo or a silicide.", "Against 9 binding energies of H, O and small molecules on Ru, Rh and Ir, derived from measurements, the mean absolute error was 0.33 eV (29% of the mean size) in rev-vdW-DF2, 0.49 (43%) in r²SCAN+rVV10, 0.33 (29%) in optB88-vdW and 0.29 (25%) in RPBE. In rev-vdW-DF2, all of them were too strong. RPBE's error is mostly that of NH₃ and two alkanes, which it binds too weakly or not at all. In rev-vdW-DF2, 7 differences between them of over 0.2 eV (0.61 on average) were 25% off, and 100% had the right sign. So rev-vdW-DF2 missed our pass mark (0.2 eV and 25%, with differences under 50% off and 85% right in sign). Trends between faces are barely tested. No measured case had a halogen, a precursor or a large ligand, or was on Mo or a compound."], "this_network": {"fragments": 40, "steps": {"with a saddle": 42, "with no saddle on their lowest proposed path": 1, "with an estimated top": 1, "dropped, since a fragment of theirs falls apart by itself": 1}, "layers": 9}, "how_steps_are_given": "Each functional's list is the reaction energy and the barrier (electronic, in eV), and log10 of the rate constant per second at 200, 300 and 400 °C. All are for the bare face, and count from reactants that lie apart, so crowding changes them. A rate is the constant times each reactant's coverage, and a landing's is for one site at its dose's pressure. The bonds and the prefactor are rev-vdW-DF2's, and the prefactor goes with the electronic barrier at 300 °C. The lists of fastest steps rank only scissions, chosen transfers and desorption, and not additions or most other reverse steps, which may be faster.", "cycle": {"simulation": "rev-vdW-DF2's at 400 °C", "outcome": "no growth of MoSi2", "route": "A closed route for one unit of film, which doesn't run at any useful rate. It's pieced together from the commonest steps in any of that simulation's cycles, with a preference for taking up a co-reactant and for ordinary by-products.", "net": {"reaction": "Mo(PF3)6(g) + 2/3 Si3H8(g) → MoSi2(s) + 6 PF3(g) + 8/3 H2(g)", "electronic energy, and free energy at 200, 300 and 400 °C with each gas at 1 bar, in eV": {"rev-vdW-DF2": [1.14, -4.24, -5.24, -6.24], "r²SCAN+rVV10": [2.4, -2.97, -3.98, -4.97], "optB88-vdW": [1.65, -3.73, -4.73, -5.73], "RPBE": [0.31, -5.06, -6.07, -7.06]}, "agreement": "The functionals agree on the sign at 300 °C, where they differ by up to 2.09 eV, or 42% of its mean size.", "by_other_methods": {"about": "Enthalpy at 298 K, partly from measurement. The gases and the solid's free atoms are in each method, in Gaussians, with rev-vdW-DF2's vibrations. The atoms condense by their elements' measured enthalpies of sublimation (CRC Handbook, 2000), and a compound forms from its elements in rev-vdW-DF2. It has no spin–orbit coupling, whose lowering of a heavy atom would put deposition further downhill. No rate or simulation uses it. Against the tabulated enthalpies of 12 reductions of gaseous halides and oxides by H₂, the mean absolute error was 0.46 eV (20% of the mean size) in ωB97M-V, 0.55 (23%) in ωB97M(2) and 0.35 (15%) in CCSD(T). So ωB97M-V missed our pass mark (0.5 eV and 15%). On the 26 reactions by which the slabs' methods were checked, the mean absolute error was 0.72 eV (21% of the mean size) in ωB97M-V, 0.85 (25%) in ωB97M(2) and 0.32 (9.4%) in CCSD(T). On the 3 that burn ligands, the mean absolute error was 1.68 eV (2.7% of the mean size) in ωB97M-V, 1.68 (2.7%) in ωB97M(2) and 0.32 (2.1%) in CCSD(T) (on the 1 that gave a value). No scored case had Rh or Ir.", "enthalpy_at_25_°C_eV": {"ωB97M-V": 0.3, "ωB97M(2)": 0.99}}}, "doses": [{"dose": "Mo(PF3)6", "sum": "Mo(PF3)6(g) + 2 Si* → MoSi2(s) + 6 PF3(g)", "steps": [{"step": "Mo(PF3)6(g) → Mo(PF3)6*", "rev-vdW-DF2": [-0.51, 0.0, 3.5, 2.9, 2.4], "r²SCAN+rVV10": [-0.64, 0.0, 3.5, 3.5, 3.4], "optB88-vdW": [-0.73, 0.0, 3.5, 3.5, 3.4], "RPBE": [0.34, 0.34, -5.5, -4.6, -3.9]}, {"step": "Mo(PF3)6* → Mo(PF3)5* + PF3*", "rev-vdW-DF2": [-0.23, 1.35, -1.1, 1.4, 3.1], "r²SCAN+rVV10": [-0.14, 1.48, -2.5, 0.2, 2.1], "optB88-vdW": [-0.24, 1.25, 0.0, 2.2, 3.9], "RPBE": [0.88, 1.63, -4.1, -1.1, 1.0], "bonds_at_the_saddle": "Mo–P 3.65 Å", "log10_prefactor": 13.2}, {"step": "Mo(PF3)5* → Mo(PF3)4* + PF3*", "rev-vdW-DF2": [-0.02, 1.31, 0.4, 2.8, 4.5], "r²SCAN+rVV10": [-0.2, 1.44, -1.0, 1.7, 3.5], "optB88-vdW": [0.2, 1.29, 0.6, 3.0, 4.7], "RPBE": [0.41, 1.07, 3.0, 4.9, 6.3], "bonds_at_the_saddle": "Mo–P 3.96 Å", "log10_prefactor": 14.3}, {"step": "Mo(PF3)4* → Mo(PF3)3* + PF3*", "rev-vdW-DF2": [-0.57, 0.35, 9.9, 10.5, 11.0], "r²SCAN+rVV10": [-0.57, 0.46, 8.8, 9.6, 10.2], "optB88-vdW": [-0.41, 0.31, 10.3, 10.9, 11.2], "RPBE": [-0.42, 0.23, 11.2, 11.6, 11.9], "bonds_at_the_saddle": "Mo–P 3.11 Å", "log10_prefactor": 13.6}, {"step": "Mo(PF3)3* → Mo(PF3)2* + PF3*", "rev-vdW-DF2": [0.2, 0.89, 4.8, 6.4, 7.5], "r²SCAN+rVV10": [0.29, 1.1, 2.5, 4.5, 6.0], "optB88-vdW": [0.21, 0.82, 5.5, 7.0, 8.1], "RPBE": [0.09, 0.76, 6.1, 7.5, 8.5], "bonds_at_the_saddle": "Mo–P 3.10 Å", "log10_prefactor": 14.2}, {"step": "Mo(PF3)2* → Mo(PF3)* + PF3*", "rev-vdW-DF2": [1.3, 1.4, -0.6, 1.8, 3.6], "r²SCAN+rVV10": [1.39, 1.6, -2.6, 0.3, 2.4], "optB88-vdW": [1.31, 1.37, -0.8, 1.7, 3.5], "RPBE": [1.33, 1.33, -0.9, 1.6, 3.4], "bonds_at_the_saddle": "Mo–P 3.56 Å", "log10_prefactor": 14.2}, {"step": "Mo(PF3)* → Mo* + PF3*", "rev-vdW-DF2": [1.21, 1.36, -0.5, 1.9, 3.6], "r²SCAN+rVV10": [1.28, 1.59, -3.1, -0.1, 2.0], "optB88-vdW": [1.22, 1.29, -0.5, 1.9, 3.5], "RPBE": [1.43, 1.43, -2.8, 0.0, 1.9], "bonds_at_the_saddle": "Mo–P 3.99 Å", "log10_prefactor": 13.8}, {"step": "PF3* → PF3(g)", "times": "6", "rev-vdW-DF2": [0.4, 0.4, 13.0, 13.1, 13.1], "r²SCAN+rVV10": [0.6, 0.6, 11.4, 12.3, 12.9], "optB88-vdW": [0.38, 0.38, 13.0, 13.1, 13.1], "RPBE": [-0.29, 0.0, 13.0, 13.1, 13.1], "log10_prefactor": 16.6}, {"step": "Mo* → Mo(s)", "reaction_energy_eV": {"rev-vdW-DF2": -0.7, "r²SCAN+rVV10": -0.64, "optB88-vdW": -0.71, "RPBE": -0.48}}, {"step": "1/2 Mo(s) + Si* → 1/2 MoSi2(s)", "times": "2", "reaction_energy_eV": {"rev-vdW-DF2": -0.72, "r²SCAN+rVV10": -0.85, "optB88-vdW": -0.66, "RPBE": -0.72}}]}, {"dose": "Si3H8", "sum": "2/3 Si3H8(g) → 8/3 H2(g) + 2 Si*", "steps": [{"step": "Si3H8(g) → Si3H8*", "times": "2/3", "rev-vdW-DF2": [-0.55, 0.0, 4.9, 4.9, 4.8], "r²SCAN+rVV10": [-0.53, 0.0, 4.9, 4.9, 4.8], "optB88-vdW": [-0.64, 0.0, 4.9, 4.9, 4.8], "RPBE": [0.28, 0.28, -2.0, -1.3, -0.7]}, {"step": "Si3H8* → SiH3SiH2SiH2* + H*", "times": "2/3", "rev-vdW-DF2": [-1.16, 0.3, 9.2, 9.6, 9.9], "r²SCAN+rVV10": [-1.33, 0.32, 9.0, 9.4, 9.8], "optB88-vdW": [-1.14, 0.39, 8.3, 8.8, 9.2], "RPBE": [-1.14, 0.46, 7.5, 8.2, 8.7], "bonds_at_the_saddle": "Si–H 1.66 Å", "log10_prefactor": 12.3}, {"step": "SiH3SiH2SiH2* → SiH3SiH2* + SiH2*", "times": "2/3", "rev-vdW-DF2": [-0.5, 0.61, 6.3, 7.4, 8.2], "r²SCAN+rVV10": [-0.6, 0.63, 6.1, 7.2, 8.0], "optB88-vdW": [-0.43, 0.67, 5.6, 6.8, 7.7], "RPBE": [-0.42, 0.72, 5.1, 6.5, 7.4], "bonds_at_the_saddle": "Si–Si 2.41 Å", "log10_prefactor": 12.8}, {"step": "SiH3SiH2* → SiH2* + SiH3*", "times": "2/3", "rev-vdW-DF2": [-0.49, 0.59, 6.3, 7.4, 8.2], "r²SCAN+rVV10": [-0.58, 0.6, 6.2, 7.3, 8.1], "optB88-vdW": [-0.42, 0.65, 5.6, 6.8, 7.7], "RPBE": [-0.38, 0.7, 5.2, 6.5, 7.4], "bonds_at_the_saddle": "Si–Si 2.40 Å", "log10_prefactor": 12.6}, {"step": "SiH3* → SiH2* + H*", "times": "2/3", "rev-vdW-DF2": [-0.35, 0.28, 8.9, 9.3, 9.6], "r²SCAN+rVV10": [-0.47, 0.24, 9.2, 9.6, 9.9], "optB88-vdW": [-0.28, 0.4, 7.5, 8.2, 8.7], "RPBE": [-0.2, 0.49, 6.6, 7.4, 8.0], "bonds_at_the_saddle": "Si–H 1.99 Å", "log10_prefactor": 11.7}, {"step": "SiH2* → SiH* + H*", "times": "2", "rev-vdW-DF2": [-0.22, 0.57, 6.9, 7.9, 8.6], "r²SCAN+rVV10": [-0.29, 0.65, 6.1, 7.3, 8.1], "optB88-vdW": [-0.13, 0.63, 6.4, 7.4, 8.2], "RPBE": [-0.25, 0.64, 6.2, 7.3, 8.1], "bonds_at_the_saddle": "Si–H 2.00 Å", "log10_prefactor": 13.0}, {"step": "SiH* → Si* + H*", "times": "2", "rev-vdW-DF2": [-0.4, 0.44, 8.8, 9.6, 10.1], "r²SCAN+rVV10": [-0.34, 0.53, 7.9, 8.8, 9.5], "optB88-vdW": [-0.42, 0.46, 8.6, 9.4, 10.0], "RPBE": [-0.44, 0.44, 8.8, 9.6, 10.1], "bonds_at_the_saddle": "Si–H 1.57 Å", "log10_prefactor": 13.4}, {"step": "2 H* → H2*", "times": "8/3", "rev-vdW-DF2": [0.98, 1.68, -3.9, -0.9, 1.2], "r²SCAN+rVV10": [1.19, 1.86, -5.8, -2.5, -0.1], "optB88-vdW": [1.0, 1.76, -4.7, -1.6, 0.6], "RPBE": [0.97, 1.75, -4.6, -1.5, 0.7], "bonds_at_the_saddle": "H–H 0.95 Å", "log10_prefactor": 13.8}, {"step": "H2* → H2(g)", "times": "8/3", "rev-vdW-DF2": [0.06, 0.06, 11.5, 11.4, 11.4], "r²SCAN+rVV10": [0.06, 0.06, 11.5, 11.5, 11.4], "optB88-vdW": [0.08, 0.08, 11.3, 11.3, 11.2], "RPBE": [-0.02, 0.0, 12.3, 12.1, 12.0], "log10_prefactor": 12.0}]}]}, "competing_reactions": {"fastest_steps_of_each_reactant_and_ligand": {"Mo(PF3)6*": [{"step": "Mo(PF3)6* → Mo(PF3)6(g)", "rev-vdW-DF2": [0.51, 0.51, 12.9, 13.1, 13.1], "r²SCAN+rVV10": [0.64, 0.64, 11.6, 12.5, 13.1], "optB88-vdW": [0.73, 0.73, 10.6, 11.7, 12.5], "RPBE": [-0.34, 0.0, 13.0, 13.1, 13.1], "log10_prefactor": 17.6}, {"step": "Mo(PF3)6* → Mo(PF3)5* + PF3*", "values": "as above"}], "Si3H8*": [{"step": "Si3H8* → Si3H8(g)", "rev-vdW-DF2": [0.55, 0.55, 11.2, 12.0, 12.6], "r²SCAN+rVV10": [0.53, 0.53, 11.4, 12.2, 12.7], "optB88-vdW": [0.64, 0.64, 10.1, 11.2, 11.8], "RPBE": [-0.28, 0.0, 13.0, 13.1, 13.1], "log10_prefactor": 16.8}, {"step": "Si3H8* → SiH3SiH2SiH2* + H*", "values": "as above"}, {"step": "Si3H8* → SiH3SiHSiH3* + H*", "rev-vdW-DF2": [-1.22, 0.38, 8.6, 9.2, 9.6], "r²SCAN+rVV10": [-1.37, 0.33, 9.1, 9.6, 10.0], "optB88-vdW": [-1.2, 0.46, 7.7, 8.5, 9.0], "RPBE": [-1.22, 0.43, 8.1, 8.8, 9.3], "bonds_at_the_saddle": "Si–H 1.67 Å", "log10_prefactor": 12.6}], "PF3*": [{"step": "PF3* → PF3(g)", "values": "as above"}, {"step": "PF3* → PF2* + F*", "rev-vdW-DF2": [-1.21, 0.04, 12.2, 12.2, 12.3], "r²SCAN+rVV10": [-1.17, 0.08, 11.7, 11.9, 12.0], "optB88-vdW": [-1.32, 0.05, 12.0, 12.1, 12.2], "RPBE": [-1.53, 0.04, 12.2, 12.2, 12.3], "bonds_at_the_saddle": "P–F 1.75 Å", "log10_prefactor": 12.6}]}, "the_precursor_alone": {"about": "One dose and purge of the precursor on the clean face at 400 °C, in rev-vdW-DF2's simulation.", "gases_given_off_less_taken_up_per_nm2": {}, "left_on_each_nm2": {}}, "by_thermodynamics": {"about": "Each reactant's most favourable overall reaction by itself or with the film, whatever its rate, among the calculated solids and this network's gases, by rev-vdW-DF2's free energy at 300 °C.", "Mo(PF3)6": {"reaction": "9/4 MoSi2(s) + Mo(PF3)6(g) → 11/4 MoP2(s) + 1/2 MoP(s) + 9/2 SiF4(g)", "electronic energy, and free energy at 200, 300 and 400 °C with each gas at 1 bar, in eV": {"rev-vdW-DF2": [-14.17, -16.69, -17.16, -17.63], "r²SCAN+rVV10": [-14.27, -16.79, -17.26, -17.73], "optB88-vdW": [-14.75, -17.27, -17.74, -18.21], "RPBE": [-13.53, -16.05, -16.52, -16.99]}, "agreement": "The functionals agree on the sign at 300 °C, where they differ by up to 1.22 eV, or 7% of its mean size."}, "Si3H8": {"reaction": "Si3H8(g) → 3 Si(s) + 4 H2(g)", "electronic energy, and free energy at 200, 300 and 400 °C with each gas at 1 bar, in eV": {"rev-vdW-DF2": [-0.87, -2.29, -2.55, -2.82], "r²SCAN+rVV10": [-0.72, -2.15, -2.41, -2.68], "optB88-vdW": [-0.78, -2.2, -2.47, -2.74], "RPBE": [-0.21, -1.63, -1.89, -2.16]}, "agreement": "The functionals agree on the sign at 300 °C, where they differ by up to 0.66 eV, or 28% of its mean size."}}, "decomposition_in_the_gas": {"method": "Single points in Gaussian bases in our DFT code, on PBE0-D3(BJ) structures, for the single steps that a search with the learned potential OrbMol-v2 found likeliest. Saddles have transition-state theory's rates, and bonds that break without one a ceiling, from rejoining at every collision. The rates are for 10 Pa of the vapour in 100 Pa of N2, and are forward ones alone, so less is lost where the products rejoin. Surfaces, chains and routes of several steps aren't counted, and can be far faster. Against 5 measured rates of silanes' and aluminium alkyls' eliminations at high pressure, the rates were off by a mean factor of 18.1 in ωB97M-V, 19.8 in PBE0-D3(BJ) and 86.0 in r²SCAN-D4. As free-energy barriers, in ωB97M-V, 8 differences between them of over 0.2 eV (0.68 on average) were 29% off, and 100% had the right sign. So ωB97M-V missed our pass mark (tenfold, with differences under 50% off and 85% right in sign). No transition metal's rate was checked, nor the slowing at low pressure. These rates aren't in the simulation.", "Mo(PF3)6": {"fastest_at_400_°C": "Mo(PF3)6 → Mo(PF3)5 + PF3", "log10 of a ceiling on the calculated channels' forward rate per second at 200, 300 and 400 °C": {"ωB97M-V": [0.9, 4.5, 6.5], "PBE0-D3(BJ)": [0.1, 3.7, 6.2], "r²SCAN-D4": [0.7, 4.3, 6.5], "ωB97M(2)": [-0.1, 3.6, 6.1]}}, "Si3H8": {"fastest_at_400_°C": "Si3H8 → SiH3SiH + SiH4", "log10 of a ceiling on the calculated channels' forward rate per second at 200, 300 and 400 °C": {"ωB97M-V": [-6.4, -2.3, 0.6], "PBE0-D3(BJ)": [-8.8, -4.2, -1.2], "r²SCAN-D4": [-8.9, -4.2, -1.1], "ωB97M(2)": [-6.9, -2.7, 0.2], "CCSD(T)": [-7.0, -2.7, 0.2]}}}}, "simulated_growth": {"about": "Simulated every 25 °C. Growth is the metal's atoms a nm² in the last cycle, and counts from 0.15. It's unlimited, as in chemical vapour deposition, if it's over 30 or if a dose of the precursor by itself still deposits over a quarter as much after 200 to 1,900 s of it, on the shared steps, which lack any traps or routes that this cycle's add. That deposit may then still be changing, by tenfold or more. What one reactant deposits otherwise is named at about that share, and etching is a net loss of the metal. Such rates assume an endless supply of gas. Self-limited growth needn't be saturated, since the cycle may clear the residues that stop a reactant by itself. A window is where growth is self-limited, the metal's share of the deposit is within 9 at.% of the film's, the precursor doesn't go on depositing with its residues, and no foreign solid is named. One is named only if it's favoured at the end of every dose (in unlimited growth, of the precursor's), among the elements and the incomplete set of compounds, nearly all binary, that were calculated. The face also has to hold over one atom a nm² of each of its foreign elements, even if only in whole ligands, so a solid may be favoured within a window too. Of several, the one that gains most for each of its atoms is named, though another may be more stable. All four functionals put every checked deposition from a halide, a carbonyl or RuO4 too far uphill, by about half of its enthalpy's mean size, so a lack of growth, or etching, may be false even where they agree.", "doubt": "Near or below the simulated amounts of Si*, DFT's layers rebuild the face or react, so their saturation is unsure, and a real face may go on reacting.", "rev-vdW-DF2": {"outcomes": {"50 to 650 °C": "no growth of MoSi2"}, "°C": [100, 150, 200, 250, 300, 350, 400], "Mo in a cycle": [0, 0, 0, 0, 0, 0, 0], "Si in a cycle": [0, 0, 0, 0, 0, 0, 0], "Mo from the precursor alone": [0, 0, 0, 0, 0, 0, 0], "at_400_°C_where_the_cycles_give_no_growth": {"left_on_each_nm2": {"Si*": 16}, "most_limiting_step": "Mo(PF3)6* → Mo(PF3)5* + PF3*, in the dose and purge of Mo(PF3)6. Its barrier on the bare face is 1.35 eV. Made ten times faster both ways, it raises the growth a few cycles later from 7.5e-07 to 7.5e-06, the most of 26 tried that pile up no residue. Over the last 20 of 200 more cycles the mean growth is 7.5e-06 with that haste, and 7.5e-07 without."}}, "r²SCAN+rVV10": {"outcomes": {"50 to 650 °C": "no growth of MoSi2"}, "°C": [100, 150, 200, 250, 300, 350, 400], "Mo in a cycle": [0, 0, 0, 0, 0, 0, 0], "Si in a cycle": [0, 0, 0, 0, 0, 0, 0], "Mo from the precursor alone": [0, 0, 0, 0, 0, 0, 0], "at_400_°C_where_the_cycles_give_no_growth": {"left_on_each_nm2": {"Si*": 17}, "most_limiting_step": "Mo(PF3)6* → Mo(PF3)5* + PF3*, in the dose and purge of Mo(PF3)6. Its barrier on the bare face is 1.48 eV. Made ten times faster both ways, it raises the growth a few cycles later from 7.1e-07 to 7.1e-06, the most of 22 tried that pile up no residue. Over the last 20 of 200 more cycles the mean growth is 7.1e-06 with that haste, and 7.1e-07 without."}}, "optB88-vdW": {"outcomes": {"50 to 650 °C": "no growth of MoSi2"}, "°C": [100, 150, 200, 250, 300, 350, 400], "Mo in a cycle": [0, 0, 0, 0, 0, 0, 0], "Si in a cycle": [0, 0, 0, 0, 0, 0, 0], "Mo from the precursor alone": [0, 0, 0, 0, 0, 0, 0], "at_400_°C_where_the_cycles_give_no_growth": {"left_on_each_nm2": {"Si*": 16, "H*": 0.051}, "most_limiting_step": "Mo(PF3)6* → Mo(PF3)5* + PF3*, in the dose and purge of Mo(PF3)6. Its barrier on the bare face is 1.25 eV. Made ten times faster both ways, it raises the growth a few cycles later from 0.00018 to 0.0018, the most of 24 tried that pile up no residue. Over the last 20 of 200 more cycles the mean growth is 0.0016 with that haste, and 0.00018 without."}}, "RPBE": {"outcomes": {"50 to 650 °C": "no growth of MoSi2"}, "°C": [100, 150, 200, 250, 300, 350, 400], "Mo in a cycle": [0, 0, 0, 0, 0, 0, 0], "Si in a cycle": [0, 0, 0, 0, 0, 0, 0], "Mo from the precursor alone": [0, 0, 0, 0, 0, 0, 0], "at_400_°C_where_the_cycles_give_no_growth": {"left_on_each_nm2": {"Si*": 1.2}}}, "rev-vdW-DF2, if every adsorbate crowds every other": {"50 to 650 °C": "no growth of MoSi2"}}, "one_simulated_cycle": {"about": "Cycle 100 of rev-vdW-DF2's simulation at 400 °C, on each nm². Only the largest amounts are given.", "doses": [{"dose": "Mo(PF3)6", "gases_given_off_less_taken_up": {}, "left_after_its_purge": {"Si*": 16}, "change_in_solids": {}}, {"dose": "Si3H8", "gases_given_off_less_taken_up": {"H2(g)": 0.018, "Si3H8(g)": -0.0055}, "left_after_its_purge": {"Si*": 16}, "change_in_solids": {}}], "atoms_still_piling_up_in_each_cycle": {"Si": 0.017}}, "simulated_window_up_to_400_°C": {"rev-vdW-DF2": "none", "r²SCAN+rVV10": "none", "optB88-vdW": "none", "RPBE": "none", "agreement": "No functional has one.", "rev-vdW-DF2, if every adsorbate crowds every other": "none"}}